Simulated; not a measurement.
{"formula": "Pd2As2O7", "space_group": "C2/c", "property": "band gap", "method": {"name": "HSE06, without phonons or spin–orbit coupling, but for the values that name the coupling", "program": "dft", "known_error": "We have no test on such crystals, and in our tests on nine compounds of Pd, Pt or Ir without moments, none an oxide, fluoride or chloride, HSE06 missed the measured gap by 0.3 eV on average, either way."}, "notes": ["If this gap lies between the filled and the empty d levels of Pd, excitations within that shell can absorb light far below it.", "HSE06's band edges were sought on its k-mesh, at points where the ground state's bands lie at or near their edges, and where its own levels pointed to a narrower gap. So a place that symmetry doesn't fix is usually taken from those bands, and is only rough.", "Coordinates of k are in the reciprocal axes of the conventional cell."], "values": {"band_gap_eV": 2.76, "gap_type": "indirect", "valence_top_at": "near k = (1, 0.4, 0)", "conduction_bottom_at": "near k = (0.51, 0, −0.33)", "least_direct_gap_eV": 2.86, "least_direct_gap_at": "near k = (0.62, 0, −0.28)", "band_gap_with_spin_orbit_eV": 2.72}, "structure": {"cell": {"a": 13.492, "b": 5.304, "c": 8.381, "beta": 97.05}, "sites": [["Pd", "4a", 0, 0, 0], ["Pd", "4c", 0.25, 0.25, 0], ["As", "8f", 0.1136, 0.3854, 0.266], ["O", "4e", 0, 0.5507, 0.25], ["O", "8f", 0.1101, 0.2593, 0.0751], ["O", "8f", 0.1147, 0.1767, 0.4152], ["O", "8f", 0.2016, 0.394, 0.7838]], "relaxed_in": "r²SCAN", "starting_structure": "a guess, made by putting other elements into another crystal's structure, and relaxing or resizing it with learned potentials"}, "ground_state": {"method": "r²SCAN", "program": "dft", "energy_above_hull_meV_per_atom": 52, "band_gap_eV": 1.16, "magnetic_order": "none"}, "notes_on_the_results": {"notes": ["The gap with spin–orbit coupling is HSE06's, less the 0.04 eV that the coupling takes from the gap in r²SCAN on this structure."]}, "run_times": {"this_property": ["HSE06 single point with band energies (22 atoms, 50 k-points, bands at 9 k-points): 73 s on 16 vCPUs (AMD EPYC).", "r²SCAN+SOC single point with band energies (22 atoms, 36 k-points, with a search for the band edges over many further k-points): 28 s on 16 vCPUs (AMD EPYC).", "Together these used 27 vCPU-minutes.", "Of these, the runs added for a study of the band edges with spin–orbit coupling (methods run: r²SCAN+SOC) used 7.5 vCPU-minutes.", "A calculation may also rest on runs that weren't added for it."]}}